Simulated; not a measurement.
{"formula": "Ba6Ag2S", "space_group": "P2_1/c", "property": "orbital make-up of the electronic states", "method": {"name": "r²SCAN, with Löwdin's projections of the states", "program": "our DFT code", "known_error": "In our tests on 61 crystals, our DFT code and VASP agreed within 0.05 eV on a centre and 1 point on a share nine times in ten, but another choice of orbitals often changes a share by 10 to 60% of itself, and typically moves a centre by 0.1 eV, or by 0.3 for an early metal's d and 0.7 for a metal's p."}, "notes": ["Our DFT code projects the states on free atoms' orbitals, made orthogonal by Löwdin's method, and our own script averages over energy, so counts and shares are approximate.", "The remaining notes are on the crystal's structure and ground state.", "r²SCAN can give a metal moments that are too large, or that the real one lacks, and can choose the wrong order."], "caution": "The crystal's structure or ground state is in some doubt; see the notes after the results.", "structure": {"cell": {"a": 7.967, "b": 8.773, "c": 14.189, "beta": 123.61}, "sites": [["Ba", "4e", 0.1039, 0.0401, 0.2457], ["Ba", "4e", 0.2372, 0.6879, 0.0676], ["Ba", "4e", 0.391, 0.1793, 0.0717], ["Ag", "4e", 0.3004, 0.1083, 0.7514], ["S", "2a", 0, 0, 0]], "relaxed_in": "r²SCAN", "starting_structure": "a calculated one from the Alexandria database"}, "values": {"filled_shells": null, "shares_at_the_fermi_level_percent": null}, "ground_state": {"method": "r²SCAN", "program": "our DFT code", "energy_above_hull_meV_per_atom": 43, "magnetic_order": "ferromagnetic", "kind_of_order_is_decided_in_this_method": false}, "notes_on_the_results": {"notes": ["A run for this analysis departs from the ground state's: a moment differs by 0.87 μB. So one of the two isn't converged, or they are in different states. For that reason its figures, which follow, don't count as the crystal's values. Filled states per atom, of the shells that this analysis covers, with their centre, and in brackets their mean energies around the 10% and the 90% mark: Ba 5p, 6.0 electrons at −14.60 eV (−14.85 to −14.43); Ag 4d, 9.9 electrons at −4.77 eV (−4.84 to −4.69); S 3p, 5.5 electrons at −3.84 eV (−3.96 to −3.35). Energies are from the Fermi level, and states are counted down to −12 eV, or −17 for Ba 5p and S 3p. A shell may have gaps between its marks, and a little weight in a distant band can pull either one far out.", "A run for this analysis departs from the ground state's: a moment differs by 0.87 μB. So one of the two isn't converged, or they are in different states. For that reason its figures, which follow, don't count as the crystal's values. States at the Fermi level, per eV and per atom of each element: Ba 5d 0.831, Ag 4d 0.019 and S 3p 0.058. So the states there are 77% Ba 5d, 1% Ag 4d, 1% S 3p and 21% in other orbitals. The d shell of Ba is wide enough to take in part of its neighbours' states, so its share can be too high. All the states, of both spins, per eV and atom: 0.719 at the Fermi level. Below it they average 0.795 over 0.3 eV and 0.593 over 1.5 eV, and above it 0.948 and 1.289. Within 1.5 eV of the Fermi level, and averaged over about 0.1 eV, that density is highest (1.65) at +1.00 eV. Unaveraged, it is under 0.002, as in a gap or a very light band, from about −2.23 to −1.48 eV.", "The remaining notes are on the crystal's structure and ground state.", "The magnetic order is undecided, since a rougher run with opposed spins, which are slight within the atomic spheres, ended near or below parallel spins and wasn't followed up."]}, "run_times": {"this_property": ["Our DFT code, r²SCAN single point with density of states, 2 runs (18 atoms, 60 k-points, 432-point k-mesh for the density of states, spin-polarised): 16 to 28 min each on 16 vCPUs.", "Our DFT code, r²SCAN single point with density of states, 2 runs (18 atoms, 210 k-points, 432-point k-mesh for the density of states, spin-polarised): 12 to 17 min each on 32 vCPUs.", "Our DFT code, r²SCAN single point with density of states, with its SCF unconverged, 2 runs (18 atoms, 210 k-points, 432-point k-mesh for the density of states, spin-polarised): 15 to 20 min each on 16 vCPUs (Intel Xeon).", "Together these used 37 vCPU-hours.", "Of these, the runs added for the analysis of the shells (methods run: r²SCAN) used 22 vCPU-hours.", "Of these, the runs added for the analysis of the Fermi level (methods run: r²SCAN) used 15 vCPU-hours.", "A calculation may also rest on runs that weren't added for it."]}}